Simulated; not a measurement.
{"formula": "CsSrRhF6", "space_group": "Imma", "property": "band gap", "method": {"name": "HSE06, without phonons or spin–orbit coupling, but for the values that name the coupling", "program": "dft", "known_error": "In our tests on 13 compounds of Ru, Rh or Os without moments, to which it gave under 2.3 eV, HSE06's gap was always wider than the measured one, by 0.35 eV on average."}, "notes": ["If this gap lies between the filled and the empty d levels of Rh, excitations within that shell can absorb light far below it.", "Coordinates of k are in the reciprocal axes of the conventional cell."], "caution": "The crystal's structure or ground state is in some doubt; see the notes after the results.", "values": {"band_gap_eV": 3.35, "gap_type": "direct", "valence_top_at": "Γ", "conduction_bottom_at": "Γ", "least_direct_gap_eV": 3.35, "band_gap_with_spin_orbit_eV": 3.32}, "structure": {"cell": {"a": 7.442, "b": 8.207, "c": 10.469}, "sites": [["Cs", "4e", 0, 0.25, 0.6013], ["Sr", "4a", 0, 0, 0], ["Rh", "4c", 0.25, 0.25, 0.25], ["F", "4e", 0, 0.25, 0.1815], ["F", "4e", 0, 0.25, 0.8885], ["F", "16j", 0.281, 0.0786, 0.1193]], "relaxed_in": "r²SCAN", "starting_structure": "a calculated one from the Alexandria database"}, "ground_state": {"method": "r²SCAN", "program": "dft", "energy_above_hull_meV_per_atom": 22, "band_gap_eV": 1.5, "magnetic_order": "none"}, "notes_on_the_results": {"notes": ["The valence bands are as high at the zone-boundary point k = (0.5, 0, 0.5), to within 0.01 eV.", "The gap with spin–orbit coupling is HSE06's, less the 0.03 eV that the coupling takes from the gap in r²SCAN on this structure.", "The remaining notes are on the crystal's structure and ground state.", "The crystal's relaxation moved far from the starting structure."]}, "run_times": {"this_property": ["HSE06 single point with band energies (18 atoms, 3×3×3 k-mesh, bands at 6 k-points): 14 s on 16 vCPUs (AMD EPYC).", "r²SCAN+SOC single point with band energies (18 atoms, 3×3×3 k-mesh, with a search for the band edges over many further k-points): 15 s on 16 vCPUs (Intel Xeon).", "Together these used 7.7 vCPU-minutes.", "Of these, the runs added for a study of the band edges with spin–orbit coupling (methods run: r²SCAN+SOC) used 4.0 vCPU-minutes.", "A calculation may also rest on runs that weren't added for it."]}}